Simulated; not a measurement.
{"formula": "La2Pt4AuGa3", "space_group": "P-4m2", "property": "orbital make-up of the electronic states", "method": {"name": "r²SCAN, with Löwdin's projections of the states", "program": "our DFT code", "known_error": "In our tests on 61 crystals, our DFT code and VASP agreed within 0.05 eV on a centre and 1 point on a share nine times in ten, but another choice of orbitals often changes a share by 10 to 60% of itself, and typically moves a centre by 0.1 eV, or by 0.3 for an early metal's d and 0.7 for a metal's p."}, "notes": ["Our DFT code projects the states on free atoms' orbitals, made orthogonal by Löwdin's method, and our own script averages over energy, so counts and shares are approximate.", "A shell's centre is the mean energy of the middle 80% of its filled states, over all its element's atoms, and its marks are the means around their 10% and 90% points. Its count includes its share of the bonds, so a formally empty shell has one too.", "Energies are from the Fermi level, and states are counted down to −12 eV, or −17 for La 5d, Ga 4s and Ga 4p. A shell may have gaps between its marks, so its centre is a mean and needn't be a level. Weight in a distant band can pull a mark far out, and the centre too.", "Densities of states are of both spins, and are converged to about 5%, except beside narrow peaks and in dips. Those at the Fermi level are averaged over about 0.1 eV, so beside a steep edge they take in its tail.", "The rest of the states lies in shells that aren't named, such as most elements' outer s, or in no orbital, as between the atoms. Most metals' empty p shells aren't projected on, so their neighbours' counts and shares take in part of that weight.", "The d shell of La is wide enough to take in part of the neighbours' states, so its weight in the filled states and at the Fermi level can be too high.", "The f shell of La is empty in the free atom, so its count is mixed in from other states, and its weight in the filled states and at the Fermi level depends much on the projection.", "These states are calculated without spin–orbit coupling, which would split Au 5d and Pt 5d."], "structure": {"cell": {"a": 4.16, "c": 11.42}, "sites": [["La", "2g", 0, 0.5, 0.2552], ["Pt", "1a", 0, 0, 0], ["Pt", "1b", 0.5, 0.5, 0], ["Pt", "2g", 0, 0.5, 0.6578], ["Au", "1c", 0.5, 0.5, 0.5], ["Ga", "1d", 0, 0, 0.5], ["Ga", "2g", 0, 0.5, 0.8749]], "relaxed_in": "r²SCAN", "starting_structure": "a calculated one from the Alexandria database"}, "values": {"filled_shells": {"La 5d": {"electrons_per_atom": 2.0, "centre_eV": -3.05, "lower_mark_eV": -6.9, "upper_mark_eV": -0.4}, "La 4f": {"electrons_per_atom": 0.2, "centre_eV": -2.26, "lower_mark_eV": -4.9, "upper_mark_eV": -0.3}, "Pt 5d": {"electrons_per_atom": 8.9, "centre_eV": -3.59, "lower_mark_eV": -5.4, "upper_mark_eV": -2.1}, "Au 5d": {"electrons_per_atom": 9.6, "centre_eV": -4.79, "lower_mark_eV": -5.9, "upper_mark_eV": -2.5}, "Ga 4s": {"electrons_per_atom": 1.2, "centre_eV": -6.82, "lower_mark_eV": -8.8, "upper_mark_eV": -1.4}, "Ga 4p": {"electrons_per_atom": 2.1, "centre_eV": -3.46, "lower_mark_eV": -6.3, "upper_mark_eV": -0.5}}, "states_at_the_fermi_level_per_eV_per_atom": 0.35, "mean_states_per_eV_per_atom_in_ranges_from_the_fermi_level": {"−1.5 to 0 eV": 0.37, "−0.3 to 0 eV": 0.37, "0 to 0.3 eV": 0.45, "0 to 1.5 eV": 0.55}, "shares_at_the_fermi_level_percent": {"Ga 4p": 31, "La 5d": 26, "Pt 5d": 19, "Ga 4s": 5, "La 4f": 4, "Au 5d": 2, "the rest": 13}, "states_at_the_fermi_level_per_eV_per_atom_of_its_element": {"La 5d": 0.46, "La 4f": 0.077, "Pt 5d": 0.17, "Au 5d": 0.072, "Ga 4s": 0.057, "Ga 4p": 0.36}}, "ground_state": {"method": "r²SCAN", "program": "our DFT code", "energy_above_hull_meV_per_atom": 27, "magnetic_order": "none"}, "notes_on_the_results": {"notes": ["Within 1.5 eV of the Fermi level the density of states, per eV and atom and averaged over about 0.1 eV, is highest (0.71) at +0.60 eV. Within 1.5 eV of the Fermi level it is lowest (0.26) at −1.20 eV."]}, "run_times": {"this_property": ["Our DFT code, r²SCAN single point with density of states (10 atoms, 243 k-points, 1,536-point k-mesh for the density of states): 37 s on 16 vCPUs (AMD EPYC)."]}}